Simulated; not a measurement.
{"formula": "K3SmGa3B12S12I", "space_group": "P6_322", "property": "phonon spectrum", "method": {"name": "harmonic phonons by finite displacements in r²SCAN", "program": "Our DFT code for the forces and phonopy 4.13 for the interpolation, with our own scripts for the force constants and sums", "known_error": "In our tests of r²SCAN on insulators without moments, the highest optical frequency at Γ, without any longitudinal shift, was typically 1.3% from the measured one (91 crystals) and the entropy at 298 K 1.2% (62), with nine in ten within about 6 and 4%, but one soft polar mode was 30% too low."}, "notes": ["The force constants are from frozen waves at 4 distinct wavevectors, on a superlattice that is at least 18 Å across.", "The LO–TO splitting is from Born charges and ε∞ found by perturbation theory in our DFT code with r²SCAN.", "The optical frequencies at Γ are without the shift of the longitudinal modes.", "The sums over the modes are given whether or not the crystal survives to each temperature, and leave out anharmonicity and thermal expansion.", "The sums also lack the part of the 4f electrons that are held in the core.", "An instability between the calculated wavevectors could be missed, as could a weak one to a uniform strain.", "The Debye temperature is that of a Debye spectrum with the same mean frequency, and can lie far from the usual one, which rests on the sound waves.", "The dispersion's lines are in the reciprocal axes of the conventional cell, and run from Γ up to the wave that doubles the primitive cell. A point with * is interpolated, which is least sure for the lowest branches, and can make a real mode imaginary. At ζ = 0 the longitudinal modes have their shift for that direction. Only the lowest and the highest modes are listed, and … stands for the rest.", "Our tests of these vibrations against measurement had no crystal with a partly filled 4f shell in the core.", "The values leave out spin–orbit coupling.", "The remaining notes are on the crystal's structure and ground state.", "Sm is calculated as trivalent, with its 4f electrons held in the core, so their moment and levels are left out. Its PAW file is pslibrary's, regenerated with an added f projector that was set by agreement with VASP.", "Sm's empty 4f level may really lie below the conduction band, and narrow the gap.", "The gap in r²SCAN is usually too narrow, unless a real 4f level lies inside it.", "The ground state's values with spin–orbit coupling are our DFT code's without it, plus the changes that VASP finds in r²SCAN, since our DFT code can't add it with our PAW files that hold 4f electrons in the core."], "caution": "Some of these results are doubtful; see the notes after them.", "values": {"has_imaginary_modes": null, "highest_frequency_cm-1": 1011, "optical_frequencies_at_gamma_cm-1": [9, 36, 36, 36, 36, 38, 38, 44, 49, 49, 50, 50, 59, 59, 61, 61, 67, 67, 68, 69, 69, 69, 70, 70, 79, 79, 81, 93, 98, 98, 99, 99, 102, 103, 103, 103, 108, 108, 108, 115, 115, 119, 119, 124, 126, 128, 133, 133, 143, 143, 154, 155, 155, 156, 156, 156, 159, 165, 170, 170, 194, 194, 208, 216, 216, 217, 217, 228, 228, 236, 239, 239, 239, 239, 241, 284, 287, 287, 293, 293, 302, 302, 302, 303, 305, 306, 306, 306, 306, 308, 308, 318, 318, 320, 320, 321, 321, 327, 328, 330, 331, 331, 331, 333, 333, 363, 363, 365, 367, 367, 369, 370, 381, 381, 383, 383, 394, 448, 448, 449, 449, 450, 450, 521, 522, 532, 532, 536, 536, 596, 596, 597, 597, 602, 602, 602, 602, 603, 603, 697, 697, 698, 698, 718, 719, 722, 724, 725, 725, 727, 727, 738, 739, 748, 748, 748, 748, 812, 812, 812, 812, 812, 812, 817, 817, 909, 909, 912, 912, 925, 932, 955, 955, 956, 956, 967, 967, 969, 969, 970, 972, 998, 998, 999, 1000, 1007, 1007, 1008, 1008], "highest_longitudinal_frequency_at_gamma_cm-1": 1011, "frequencies_at_zone_boundary_cm-1": {"M": [10, 19, 33, 33, 35, 36, 37, 38, 38, 43, 46, 50, 51, 56, 57, 59, 60, 61, 62, 63, 64, 66, 68, 70, 73, 75, 75, 80, 81, 82, 85, 86, 86, 86, 97, 100, 103, 106, 106, 107, 108, 110, 112, 113, 117, 120, 126, 130, 133, 133, 136, 139, 140, 146, 151, 152, 156, 156, 158, 161, 168, 185, 193, 193, 196, 199, 212, 213, 220, 220, 231, 232, 232, 234, 237, 240, 242, 242, 285, 285, 286, 297, 298, 299, 303, 303, 303, 304, 305, 307, 308, 308, 310, 311, 314, 315, 321, 321, 321, 323, 327, 328, 330, 330, 331, 331, 333, 334, 362, 364, 365, 367, 367, 373, 375, 376, 380, 384, 389, 392, 448, 448, 449, 449, 450, 450, 522, 522, 532, 534, 536, 536, 596, 596, 597, 597, 602, 602, 602, 603, 603, 603, 697, 697, 698, 699, 718, 718, 722, 723, 725, 726, 726, 727, 739, 739, 748, 748, 748, 748, 812, 812, 812, 812, 812, 812, 817, 817, 909, 910, 910, 911, 927, 930, 955, 955, 956, 957, 966, 967, 969, 970, 971, 972, 998, 998, 998, 999, 1006, 1008, 1009, 1011], "L": [28, 28, 30, 30, 37, 37, 41, 41, 46, 46, 48, 48, 49, 49, 51, 51, 58, 58, 63, 63, 64, 64, 67, 67, 73, 73, 77, 77, 80, 80, 86, 86, 96, 96, 98, 98, 103, 103, 107, 107, 112, 112, 114, 114, 121, 121, 128, 128, 132, 132, 136, 136, 147, 147, 153, 153, 155, 155, 159, 159, 171, 171, 186, 186, 201, 201, 219, 219, 223, 223, 229, 229, 234, 234, 236, 236, 240, 240, 290, 290, 292, 292, 301, 301, 303, 303, 304, 304, 306, 306, 308, 308, 309, 309, 315, 315, 317, 317, 318, 318, 320, 320, 332, 332, 333, 333, 333, 333, 364, 364, 365, 365, 368, 368, 377, 377, 383, 383, 391, 391, 448, 448, 449, 449, 449, 449, 523, 523, 534, 534, 534, 534, 596, 596, 596, 596, 602, 602, 603, 603, 603, 603, 698, 698, 698, 698, 718, 718, 722, 722, 726, 726, 726, 726, 739, 739, 748, 748, 748, 748, 812, 812, 812, 812, 812, 812, 818, 818, 910, 910, 910, 910, 929, 929, 956, 956, 957, 957, 967, 967, 968, 968, 970, 970, 998, 998, 1001, 1001, 1008, 1008, 1008, 1008], "A": [29, 29, 32, 32, 38, 38, 47, 47, 47, 47, 48, 48, 51, 51, 52, 52, 60, 60, 63, 63, 69, 69, 70, 70, 73, 73, 74, 74, 81, 81, 88, 88, 94, 94, 97, 97, 105, 105, 107, 107, 110, 110, 110, 110, 119, 119, 125, 125, 134, 134, 135, 135, 136, 136, 152, 152, 154, 154, 158, 158, 184, 184, 189, 189, 197, 197, 217, 217, 226, 226, 229, 229, 231, 231, 236, 236, 241, 241, 290, 290, 293, 293, 300, 300, 302, 302, 305, 305, 306, 306, 308, 308, 308, 308, 314, 314, 317, 317, 318, 318, 320, 320, 331, 331, 334, 334, 334, 334, 363, 363, 366, 366, 369, 369, 377, 377, 387, 387, 388, 388, 448, 448, 449, 449, 450, 450, 524, 524, 533, 533, 534, 534, 596, 596, 596, 596, 602, 602, 603, 603, 603, 603, 698, 698, 698, 698, 718, 718, 722, 722, 726, 726, 726, 726, 739, 739, 748, 748, 748, 748, 812, 812, 812, 812, 813, 813, 818, 818, 909, 909, 911, 911, 929, 929, 955, 955, 958, 958, 964, 964, 969, 969, 971, 971, 998, 998, 1002, 1002, 1007, 1007, 1008, 1008]}, "dispersion_cm-1": {"(ζ, 0, 0)": {"ζ = 0": [0, 0, 0, 9, 36, 36, 36, 36, 38, 41, 44, 49, 50, 50, 51, 59, 61, 61, 63, "…", 999, 1000, 1007, 1008, 1008, 1011], "ζ = 1/4*": [9, 14, 23, 28, 35, 36, 37, 38, 39, 41, 43, 47, 51, 52, 52, "…", 1000, 1006, 1008, 1009, 1011], "ζ = 1/2": [10, 19, 33, 33, 35, 36, 37, 38, 38, 43, 46, 50, 51, 56, 57, "…", 999, 1006, 1008, 1009, 1011]}, "(ζ, ζ, 0)": {"ζ = 0": [0, 0, 0, 9, 36, 36, 36, 36, 38, 41, 44, 49, 50, 50, 51, 59, 61, 61, 63, "…", 999, 1000, 1007, 1008, 1008, 1011], "ζ = 1/3*": [10, 23, 34, 34, 35, 35, 39, 41, 41, 47, 47, 49, 49, 52, 53, 53, 60, 65, 65, 65, 66, 66, 68, "…", 998, 998, 999, 999, 1006, 1009, 1009, 1011], "ζ = 1/2": [10, 19, 33, 33, 35, 36, 37, 38, 38, 43, 46, 50, 51, 56, 57, "…", 999, 1006, 1008, 1009, 1011]}, "(0, 0, ζ)": {"ζ = 0": [0, 0, 0, 13, 36, 36, 36, 37, 38, 38, 44, 49, 49, 50, 50, 59, 59, 61, 67, 67, 68, 69, 69, 69, "…", 999, 1000, 1002, 1007, 1007, 1008, 1008], "ζ = 1/4*": [21, 24, 26, 32, 36, 37, 38, 40, 44, 44, 46, 48, 49, 49, 49, 57, "…", 1002, 1007, 1007, 1008, 1008], "ζ = 1/2": [29, 29, 32, 32, 38, 38, 47, 47, 47, 47, 48, 48, 51, 51, 52, 52, 60, 60, 63, 63, 69, 69, 70, 70, 73, 73, 74, 74, 81, 81, "…", 971, 971, 998, 998, 1002, 1002, 1007, 1007, 1008, 1008]}}, "density_of_states": {"bin_width_cm-1": 100, "percent_of_modes": [18, 15, 9, 19, 3, 5, 5, 7, 4, 10, 3]}, "mean_frequency_cm-1": 404, "mean_frequency_by_element_cm-1": {"K": 73, "Sm": 93, "Ga": 184, "B": 728, "S": 274, "I": 46}, "debye_temperature_of_the_mean_frequency_K": 776, "widest_gap_cm-1": 93, "branch_groups": [{"branches": 78, "range_cm-1": [0, 243], "kinetic_energy_percent": {"S": 41, "K": 23, "Ga": 17}}, {"branches": 30, "range_cm-1": [284, 334], "kinetic_energy_percent": {"S": 88}}, {"branches": 12, "range_cm-1": [362, 394], "kinetic_energy_percent": {"S": 73, "Ga": 23}}, {"branches": 6, "range_cm-1": [448, 451], "kinetic_energy_percent": {"B": 81, "S": 17}}, {"branches": 2, "range_cm-1": [521, 524], "kinetic_energy_percent": {"B": 63, "S": 37}}, {"branches": 4, "range_cm-1": [532, 537], "kinetic_energy_percent": {"B": 63, "S": 37}}, {"branches": 10, "range_cm-1": [595, 603], "kinetic_energy_percent": {"B": 98}}, {"branches": 4, "range_cm-1": [696, 699], "kinetic_energy_percent": {"B": 93}}, {"branches": 8, "range_cm-1": [718, 727], "kinetic_energy_percent": {"B": 94}}, {"branches": 2, "range_cm-1": [738, 739], "kinetic_energy_percent": {"B": 100}}, {"branches": 4, "range_cm-1": [747, 748], "kinetic_energy_percent": {"B": 99}}, {"branches": 8, "range_cm-1": [812, 818], "kinetic_energy_percent": {"B": 99}}, {"branches": 4, "range_cm-1": [909, 912], "kinetic_energy_percent": {"B": 95}}, {"branches": 2, "range_cm-1": [925, 932], "kinetic_energy_percent": {"B": 94}}, {"branches": 4, "range_cm-1": [954, 958], "kinetic_energy_percent": {"B": 98}}, {"branches": 6, "range_cm-1": [964, 972], "kinetic_energy_percent": {"B": 97}}, {"branches": 8, "range_cm-1": [998, 1011], "kinetic_energy_percent": {"B": 96}}], "zero_point_energy_meV_per_atom": 75.2, "vibrational_free_energy_meV_per_atom": {"50 K": 75, "100 K": 71, "200 K": 59, "298 K": 39, "600 K": -56, "1000 K": -236}, "vibrational_entropy_J_per_K_mol_atoms": {"50 K": 3.5, "100 K": 8.2, "200 K": 16.3, "298 K": 22.7, "600 K": 36.9, "1000 K": 48.8}, "isochoric_heat_capacity_J_per_K_mol_atoms": {"50 K": 5.0, "100 K": 9.0, "200 K": 14.4, "298 K": 17.8, "600 K": 22.3, "1000 K": 23.9}, "isochoric_specific_heat_at_298_K_J_per_g_K": 0.51, "mean_on_site_force_constant_N_per_m": {"K": 15, "Sm": 110, "Ga": 191, "B": 369, "S": 181, "I": 18}, "rms_displacement_along_one_axis_at_298_K_Å": null, "rms_displacement_along_one_axis_at_0_K_Å": null, "rms_displacement_by_axis_at_298_K_Å": null}, "structure": {"cell": {"a": 12.94, "c": 9.311}, "sites": [["K", "6g", 0.782, 0, 0], ["Sm", "2c", "1/3", "2/3", 0.25], ["Ga", "6g", 0.4601, 0, 0], ["B", "12i", 0.2047, 0.5365, 0.7842], ["B", "12i", 0.2527, 0.5889, 0.6064], ["S", "12i", 0.0671, 0.3936, 0.8212], ["S", "12i", 0.1589, 0.5072, 0.447], ["I", "2b", 0, 0, 0.25]], "relaxed_in": "r²SCAN", "starting_structure": "a measured one from the Crystallography Open Database"}, "ground_state": {"method": "r²SCAN", "program": "our DFT code", "energy_above_hull_meV_per_atom": 0, "magnetic_order_without_4f_moments": "none"}, "notes_on_the_results": {"notes": ["The mode of 9 cm⁻¹ at Γ is within the calculation's noise of zero, and so might be imaginary.", "The zone's boundary is listed only where a wave doubles the cell. The softest mode there has 54% of its kinetic energy on K and 45% on I, and moves the atoms mostly along c. K moves furthest.", "A mode at Γ or on the zone's boundary is too soft, beside the calculation's noise, to be sure of its frequency or that it's real, so the displacements are unsettled and may be far off, and the sums at 50 to 200 K are less sure than the rest."]}, "run_times": {"this_property": ["Our DFT code, r²SCAN single point, 152 runs: from 2.0 min (64 atoms, 48 k-points) to 19 min (128 atoms, 24 k-points) on 16 vCPUs, summing to 17 h.", "Our DFT code, r²SCAN DFPT permittivity and Born charges with their ground state (64 atoms, 3×3×3 k-mesh, 4×4×4 k-mesh for the field's response in a reduced basis): 19 min on 32 vCPUs (AMD EPYC).", "phonopy, phonon spectrum and thermal properties from given force constants (64 atoms): 15 s on 4 vCPUs (AMD EPYC).", "phonopy, phonon density of states from given force constants (64 atoms): 7 s on 4 vCPUs (AMD EPYC).", "phonopy, phonon dispersion from given force constants (64 atoms): 4 s on 4 vCPUs (AMD EPYC).", "Together these used 280 vCPU-hours."]}}